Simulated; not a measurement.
{"formula": "LaRh4O8", "space_group": "C2/m", "property": "Bader charges", "method": {"name": "r²SCAN, with Bader's analysis of the density", "program": "our DFT code", "known_error": "In our tests on over 100 crystals, our DFT code's and VASP's mean charges of an element differed by 0.01 e in the median, and by about 0.3 e at most, in perchlorates, where our DFT code's match a calculation with all the electrons."}, "notes": ["Sites are numbered by element in the order of the structure's list, and are given only where an element's atoms differ by 0.05 e or more.", "A Bader charge is not an oxidation state: in a salt it's usually smaller, and in an alloy it also counts how the atoms share the space.", "Our own script averages the atoms' charges, and gives any maximum of the density on a bond between two like atoms of a non-metal or metalloid to those atoms.", "Electrons between the atoms, as in an electride, count as an atom's unless the density has a maximum there.", "The remaining notes are on the crystal's structure and ground state.", "Without a U, r²SCAN can turn an insulating oxide or halide with moments into a metal.", "r²SCAN can give a metal moments that are too large, or that the real one lacks, and can choose the wrong order."], "caution": "The crystal's structure or ground state is in some doubt; see the notes after the results.", "values": {"mean_charges_e": {"La": 2.21, "Rh": 1.41, "O": -0.98}, "charges_of_unlike_sites_e": {"Rh1": 1.47, "Rh2": 1.34, "O1": -1.03, "O2": -0.87, "O3": -1.01}, "mean_basin_volumes_Å3": {"La": 21.6, "Rh": 12.0, "O": 13.5}}, "structure": {"cell": {"a": 10.606, "b": 6.119, "c": 7.696, "beta": 132.94}, "sites": [["La", "2a", 0, 0, 0], ["Rh", "4h", 0, 0.2518, 0.5], ["Rh", "4i", 0.2591, 0, 0.516], ["O", "4i", 0.0014, 0, 0.6788], ["O", "4i", 0.495, 0, 0.3285], ["O", "8j", 0.2419, 0.2416, 0.316]], "relaxed_in": "r²SCAN", "starting_structure": "a calculated one from the Alexandria database"}, "ground_state": {"method": "r²SCAN", "program": "our DFT code", "energy_above_hull_meV_per_atom": 80, "magnetic_order": "ferromagnetic", "kind_of_order_is_decided_in_this_method": false}, "notes_on_the_results": {"notes": ["The basins leave out 3% of the cell, where the density is under 0.001 electrons per bohr³.", "The remaining notes are on the crystal's structure and ground state.", "Another structure of this formula, one from Alexandria in space group R-3m, lies 20 meV per atom below the crystal.", "The magnetic order is undecided, since the lowest states are too close to rank with confidence.", "The ground state's Fermi level lies about 0.2 eV below a gap of about 1.4 eV, with 1 hole between them for every 13 atoms."]}, "run_times": {"this_property": ["Our DFT code, r²SCAN single point with Bader charges (13 atoms, 8×8×8 k-mesh, spin-polarised): 69 s on 16 vCPUs (Intel Xeon)."]}}